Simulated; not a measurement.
{"material": "amorphous Ti₀.₉Ta₀.₁O₁.₇₆N₀.₂ on 4H-SiC", "family": "amorphous insulators on GaN and silicon carbide", "design": {"channel": "4H-SiC", "host": "Ti", "guest": "Ta", "share": 0.1, "nitrogen": 0.1}, "what": "one periodic stack of amorphous Ti₀.₉Ta₀.₁O₁.₇₆N₀.₂ and 4H-SiC(0001), with two interfaces", "formula": "Ta3Ti30C120H24N7O69Si120", "method": "Quenched from the melt with the learned potential PET-MAD, and partly relaxed in r²SCAN with the channel's inner planes held. The barriers use this stack's line-up, HSE06 edges for the channel, and dielectric-dependent PBE0 edges for the vibrating glass. The channel is two mirrored halves, whose backs are capped with hydrogen and face each other across a gap.", "check_against_measurements": {"summary": "Barriers for holes were compared with 18 photoemission values from three groups, mostly of simple oxides on GaN. A change of insulator within one group's values was 0.63 eV off, against 1.03 eV for predicting no change, but among the metal oxides alone it was hardly better than predicting no change. Barriers for electrons failed the same check (1.6 eV off, no better than no change), and oxynitrides, the interface's own dipole and the other properties are unchecked.", "properties": {"barrier for holes": {"bar": "missed, with an error in a change of 0.63 eV, where 0.5 was allowed and predicting no change gives 1.03", "least_change_taken_as_resolved": "0.65 eV"}}, "failed": {"barrier for electrons": "an error in a change of 1.63 eV, against a bar of 0.50 and 1.60 for predicting no change"}}, "known_limit": "Against 12 measured cases on GaN and SiC, ten of this method's conduction edges were within about 0.8 eV, as often high as low. MgO's was about 3 eV too low, and that of an oxide of Al and Ti 1.5 eV too high. So a change in the barrier for electrons between insulators was no better than predicting none.", "caveats": ["By our own rule, a cell is partly crystallised if its cations' strongest Bragg peak is over half a perfect crystal's. Glassy ones have 0.15 to 0.4 of it, and some lie between.", "The hybrid's gaps of these glasses can miss those of real films by about 2 eV either way. Silica's is 9.9 eV against a measured 8.9 (Afanas'ev and Stesmans, 2000), and MgO's barriers on GaN are 2.3 eV for holes and 0.1 for electrons, against a measured 1.2 and 2.8 (Supardan and colleagues, 2019)."], "quench_ps": 13.8, "partly_crystallised": false, "strongest_bragg_peak_of_the_cations": 0.286, "barriers_ev": {"electrons": -0.373, "holes": 1.253}, "r2scan_gap_at_one_k_point_ev": 1.997, "largest_force_left_ev_angstrom": 0.078, "structure_from_learned_potential": {"lattice_angstrom": [[9.228, 5.328, 0.0], [-9.228, 5.328, 0.0], [0.0, 0.0, 44.796]], "sites_fractional": [["Si", 0.9967, 0.4995, 0.6126], ["Si", 0.1694, 0.8412, 0.6117], ["Si", 0.9973, 0.9988, 0.612], ["Si", 0.1715, 0.3412, 0.6124], ["Si", 0.3402, 0.6712, 0.6119], ["Si", 0.3393, 0.1705, 0.6111], ["Si", 0.5006, 0.5033, 0.6102], ["Si", 0.6682, 0.8398, 0.612], ["Si", 0.4996, 0.0007, 0.6115], ["Si", 0.6702, 0.3394, 0.6112], ["Si", 0.8376, 0.6692, 0.6118], ["Si", 0.8372, 0.1681, 0.6121], ["C", 0.1684, 0.6694, 0.5999], ["C", 0.3358, 0.0033, 0.5967], ["C", 0.1678, 0.169, 0.5997], ["C", 0.3354, 0.5041, 0.5966], ["C", 0.5021, 0.8369, 0.5969], ["C", 0.503, 0.3373, 0.5968], ["C", 0.6698, 0.6714, 0.5987], ["C", 0.835, 0.0023, 0.597], ["C", 0.6689, 0.1696, 0.599], ["C", 0.8348, 0.5031, 0.5968], ["C", 0.0014, 0.8359, 0.5973], ["C", 0.0024, 0.336, 0.5983], ["Si", 0.1668, 0.667, 0.5565], ["Si", 0.3336, 0.0004, 0.5553], ["Si", 0.1665, 0.1669, 0.5563], ["Si", 0.3334, 0.5007, 0.5552], ["Si", 0.5003, 0.8338, 0.5554], ["Si", 0.5006, 0.3339, 0.5552], ["Si", 0.6674, 0.6678, 0.556], ["Si", 0.8335, 0.0002, 0.5555], ["Si", 0.667, 0.1671, 0.5561], ["Si", 0.8335, 0.5005, 0.5553], ["Si", 0.0001, 0.8337, 0.5555], ["Si", 0.0004, 0.3338, 0.556], ["C", 0.1667, 0.5, 0.5416], ["C", 0.3333, 0.8333, 0.5416], ["C", 0.1667, 1.0, 0.5416], ["C", 0.3333, 0.3333, 0.5416], ["C", 0.5, 0.6667, 0.5416], ["C", 0.5, 0.1667, 0.5416], ["C", 0.6667, 0.5, 0.5416], ["C", 0.8333, 0.8333, 0.5416], ["C", 0.6667, 1.0, 0.5416], ["C", 0.8333, 0.3333, 0.5416], ["C", 0.0, 0.6667, 0.5416], ["C", 0.0, 0.1667, 0.5416], ["Si", 0.1667, 0.5, 0.4993], ["Si", 0.3333, 0.8333, 0.4993], ["Si", 0.1667, 1.0, 0.4993], ["Si", 0.3333, 0.3333, 0.4993], ["Si", 0.5, 0.6667, 0.4993], ["Si", 0.5, 0.1667, 0.4993], ["Si", 0.6667, 0.5, 0.4993], ["Si", 0.8333, 0.8333, 0.4993], ["Si", 0.6667, 1.0, 0.4993], ["Si", 0.8333, 0.3333, 0.4993], ["Si", 0.0, 0.6667, 0.4993], ["Si", 0.0, 0.1667, 0.4993], ["C", 0.1667, 0.6667, 0.4853], ["C", 0.3333, 0.0, 0.4853], ["C", 0.1667, 0.1667, 0.4853], ["C", 0.3333, 0.5, 0.4853], ["C", 0.5, 0.8333, 0.4853], ["C", 0.5, 0.3333, 0.4853], ["C", 0.6667, 0.6667, 0.4853], ["C", 0.8333, 0.0, 0.4853], ["C", 0.6667, 0.1667, 0.4853], ["C", 0.8333, 0.5, 0.4853], ["C", 0.0, 0.8333, 0.4853], ["C", 0.0, 0.3333, 0.4853], ["Si", 0.1667, 0.6667, 0.4431], ["Si", 0.3333, 0.0, 0.4431], ["Si", 0.1667, 0.1667, 0.4431], ["Si", 0.3333, 0.5, 0.4431], ["Si", 0.5, 0.8333, 0.4431], ["Si", 0.5, 0.3333, 0.4431], ["Si", 0.6667, 0.6667, 0.4431], ["Si", 0.8333, 0.0, 0.4431], ["Si", 0.6667, 0.1667, 0.4431], ["Si", 0.8333, 0.5, 0.4431], ["Si", 0.0, 0.8333, 0.4431], ["Si", 0.0, 0.3333, 0.4431], ["C", 1.0, 0.5, 0.4292], ["C", 0.1667, 0.8333, 0.4292], ["C", 0.0, 0.0, 0.4292], ["C", 0.1667, 0.3333, 0.4292], ["C", 0.3333, 0.6667, 0.4292], ["C", 0.3333, 0.1667, 0.4292], ["C", 0.5, 0.5, 0.4292], ["C", 0.6667, 0.8333, 0.4292], ["C", 0.5, 1.0, 0.4292], ["C", 0.6667, 0.3333, 0.4292], ["C", 0.8333, 0.6667, 0.4292], ["C", 0.8333, 0.1667, 0.4292], ["Si", 1.0, 0.5, 0.3869], ["Si", 0.1667, 0.8333, 0.3869], ["Si", 0.0, 0.0, 0.3869], ["Si", 0.1667, 0.3333, 0.3869], ["Si", 0.3333, 0.6667, 0.3869], ["Si", 0.3333, 0.1667, 0.3869], ["Si", 0.5, 0.5, 0.3869], ["Si", 0.6667, 0.8333, 0.3869], ["Si", 0.5, 1.0, 0.3869], ["Si", 0.6667, 0.3333, 0.3869], ["Si", 0.8333, 0.6667, 0.3869], ["Si", 0.8333, 0.1667, 0.3869], ["C", 0.1667, 0.6667, 0.3728], ["C", 0.3333, 0.0, 0.3728], ["C", 0.1667, 0.1667, 0.3728], ["C", 0.3333, 0.5, 0.3728], ["C", 0.5, 0.8333, 0.3728], ["C", 0.5, 0.3333, 0.3728], ["C", 0.6667, 0.6667, 0.3728], ["C", 0.8333, 0.0, 0.3728], ["C", 0.6667, 0.1667, 0.3728], ["C", 0.8333, 0.5, 0.3728], ["C", 0.0, 0.8333, 0.3728], ["C", 0.0, 0.3333, 0.3728], ["H", 0.1667, 0.6667, 0.349], ["H", 0.3333, 0.0, 0.349], ["H", 0.1667, 0.1667, 0.349], ["H", 0.3333, 0.5, 0.349], ["H", 0.5, 0.8333, 0.349], ["H", 0.5, 0.3333, 0.349], ["H", 0.6667, 0.6667, 0.349], ["H", 0.8333, 0.0, 0.349], ["H", 0.6667, 0.1667, 0.349], ["H", 0.8333, 0.5, 0.349], ["H", 0.0, 0.8333, 0.349], ["H", 0.0, 0.3333, 0.349], ["Si", 0.9939, 0.5012, 0.9993], ["Si", 0.1579, 0.8342, 0.9983], ["Si", 0.9944, 0.9973, 0.0006], ["Si", 0.1663, 0.3346, 0.999], ["Si", 0.3306, 0.6708, 1.0], ["Si", 0.3305, 0.1679, 0.0006], ["Si", 0.4958, 0.5023, 0.0013], ["Si", 0.6593, 0.8333, 0.9988], ["Si", 0.4968, 0.9999, 0.0006], ["Si", 0.6625, 0.3333, 0.0022], ["Si", 0.829, 0.6674, 0.0009], ["Si", 0.8285, 0.167, 0.9994], ["C", 0.1619, 0.6683, 0.0125], ["C", 0.3286, 0.999, 0.0128], ["C", 0.1626, 0.1663, 0.0138], ["C", 0.3288, 0.5027, 0.0142], ["C", 0.4967, 0.8345, 0.0146], ["C", 0.4967, 0.3344, 0.0148], ["C", 0.6629, 0.6694, 0.0138], ["C", 0.8279, 0.0, 0.013], ["C", 0.6631, 0.1664, 0.0146], ["C", 0.8292, 0.5, 0.0148], ["C", 0.9959, 0.8329, 0.015], ["C", 0.9977, 0.3341, 0.0122], ["Si", 0.1656, 0.6671, 0.0556], ["Si", 0.332, 0.9994, 0.0558], ["Si", 0.166, 0.1666, 0.0561], ["Si", 0.3323, 0.5006, 0.0562], ["Si", 0.4997, 0.8334, 0.0564], ["Si", 0.4995, 0.3335, 0.0567], ["Si", 0.6661, 0.6677, 0.0561], ["Si", 0.8321, 0.9998, 0.0558], ["Si", 0.6662, 0.1664, 0.0565], ["Si", 0.833, 0.5002, 0.0566], ["Si", 0.9998, 0.8333, 0.0565], ["Si", 0.9998, 0.3335, 0.0555], ["C", 0.1667, 0.5, 0.0701], ["C", 0.3333, 0.8333, 0.0701], ["C", 0.1667, 1.0, 0.0701], ["C", 0.3333, 0.3333, 0.0701], ["C", 0.5, 0.6667, 0.0701], ["C", 0.5, 0.1667, 0.0701], ["C", 0.6667, 0.5, 0.0701], ["C", 0.8333, 0.8333, 0.0701], ["C", 0.6667, 1.0, 0.0701], ["C", 0.8333, 0.3333, 0.0701], ["C", 0.0, 0.6667, 0.0701], ["C", 0.0, 0.1667, 0.0701], ["Si", 0.1667, 0.5, 0.1124], ["Si", 0.3333, 0.8333, 0.1124], ["Si", 0.1667, 1.0, 0.1124], ["Si", 0.3333, 0.3333, 0.1124], ["Si", 0.5, 0.6667, 0.1124], ["Si", 0.5, 0.1667, 0.1124], ["Si", 0.6667, 0.5, 0.1124], ["Si", 0.8333, 0.8333, 0.1124], ["Si", 0.6667, 1.0, 0.1124], ["Si", 0.8333, 0.3333, 0.1124], ["Si", 0.0, 0.6667, 0.1124], ["Si", 0.0, 0.1667, 0.1124], ["C", 0.1667, 0.6667, 0.1265], ["C", 0.3333, 0.0, 0.1265], ["C", 0.1667, 0.1667, 0.1265], ["C", 0.3333, 0.5, 0.1265], ["C", 0.5, 0.8333, 0.1265], ["C", 0.5, 0.3333, 0.1265], ["C", 0.6667, 0.6667, 0.1265], ["C", 0.8333, 0.0, 0.1265], ["C", 0.6667, 0.1667, 0.1265], ["C", 0.8333, 0.5, 0.1265], ["C", 0.0, 0.8333, 0.1265], ["C", 0.0, 0.3333, 0.1265], ["Si", 0.1667, 0.6667, 0.1686], ["Si", 0.3333, 0.0, 0.1686], ["Si", 0.1667, 0.1667, 0.1686], ["Si", 0.3333, 0.5, 0.1686], ["Si", 0.5, 0.8333, 0.1686], ["Si", 0.5, 0.3333, 0.1686], ["Si", 0.6667, 0.6667, 0.1686], ["Si", 0.8333, 0.0, 0.1686], ["Si", 0.6667, 0.1667, 0.1686], ["Si", 0.8333, 0.5, 0.1686], ["Si", 0.0, 0.8333, 0.1686], ["Si", 0.0, 0.3333, 0.1686], ["C", 1.0, 0.5, 0.1826], ["C", 0.1667, 0.8333, 0.1826], ["C", 0.0, 0.0, 0.1826], ["C", 0.1667, 0.3333, 0.1826], ["C", 0.3333, 0.6667, 0.1826], ["C", 0.3333, 0.1667, 0.1826], ["C", 0.5, 0.5, 0.1826], ["C", 0.6667, 0.8333, 0.1826], ["C", 0.5, 1.0, 0.1826], ["C", 0.6667, 0.3333, 0.1826], ["C", 0.8333, 0.6667, 0.1826], ["C", 0.8333, 0.1667, 0.1826], ["Si", 1.0, 0.5, 0.2248], ["Si", 0.1667, 0.8333, 0.2248], ["Si", 0.0, 0.0, 0.2248], ["Si", 0.1667, 0.3333, 0.2248], ["Si", 0.3333, 0.6667, 0.2248], ["Si", 0.3333, 0.1667, 0.2248], ["Si", 0.5, 0.5, 0.2248], ["Si", 0.6667, 0.8333, 0.2248], ["Si", 0.5, 1.0, 0.2248], ["Si", 0.6667, 0.3333, 0.2248], ["Si", 0.8333, 0.6667, 0.2248], ["Si", 0.8333, 0.1667, 0.2248], ["C", 0.1667, 0.6667, 0.2389], ["C", 0.3333, 0.0, 0.2389], ["C", 0.1667, 0.1667, 0.2389], ["C", 0.3333, 0.5, 0.2389], ["C", 0.5, 0.8333, 0.2389], ["C", 0.5, 0.3333, 0.2389], ["C", 0.6667, 0.6667, 0.2389], ["C", 0.8333, 0.0, 0.2389], ["C", 0.6667, 0.1667, 0.2389], ["C", 0.8333, 0.5, 0.2389], ["C", 0.0, 0.8333, 0.2389], ["C", 0.0, 0.3333, 0.2389], ["H", 0.1667, 0.6667, 0.2628], ["H", 0.3333, 0.0, 0.2628], ["H", 0.1667, 0.1667, 0.2628], ["H", 0.3333, 0.5, 0.2628], ["H", 0.5, 0.8333, 0.2628], ["H", 0.5, 0.3333, 0.2628], ["H", 0.6667, 0.6667, 0.2628], ["H", 0.8333, 0.0, 0.2628], ["H", 0.6667, 0.1667, 0.2628], ["H", 0.8333, 0.5, 0.2628], ["H", 0.0, 0.8333, 0.2628], ["H", 0.0, 0.3333, 0.2628], ["O", 0.9745, 0.5024, 0.9626], ["O", 0.5158, 0.6872, 0.6975], ["O", 0.6356, 0.831, 0.9617], ["O", 0.1381, 0.7174, 0.8013], ["O", 0.2151, 0.5592, 0.6959], ["O", 0.6657, 0.1817, 0.7876], ["O", 0.3438, 0.6972, 0.9634], ["Ti", 0.0666, 0.1315, 0.8911], ["Ta", 0.0149, 0.5308, 0.8218], ["O", 0.8566, 0.6715, 0.6483], ["Ti", 0.3807, 0.6556, 0.8652], ["O", 0.4653, 0.2024, 0.6987], ["Ti", 0.6649, 0.7047, 0.7236], ["O", 0.5211, 0.4019, 0.9174], ["O", 0.5209, 0.3585, 0.8058], ["N", 0.9106, 0.4924, 0.8585], ["O", 0.908, 0.44, 0.7117], ["O", 0.9081, 0.1666, 0.7648], ["O", 0.6459, 0.8063, 0.755], ["O", 0.9704, 0.1328, 0.7032], ["O", 0.7509, 0.9806, 0.811], ["Ti", 0.33, 0.5063, 0.6744], ["O", 0.675, 0.4975, 0.6944], ["Ti", 0.3361, 0.0149, 0.6757], ["O", 0.3379, 0.1846, 0.9639], ["O", 0.3701, 0.4636, 0.862], ["O", 0.8467, 0.1565, 0.6482], ["Ti", 0.3464, 0.336, 0.9442], ["Ti", 0.8186, 0.1712, 0.7984], ["O", 0.0007, 0.872, 0.8032], ["Ti", 0.0272, 0.1387, 0.7407], ["N", 0.866, 0.541, 0.7948], ["O", 0.3742, 0.8886, 0.6972], ["O", 0.812, 0.1672, 0.9625], ["N", 0.3517, 0.1235, 0.7554], ["O", 0.9661, 0.484, 0.6483], ["O", 0.4808, 0.4942, 0.9653], ["Ti", 0.8273, 0.5056, 0.9425], ["O", 0.6681, 0.8615, 0.6481], ["Ti", 0.3038, 0.8476, 0.8241], ["Ti", 0.8539, 0.3061, 0.8784], ["O", 0.3677, 0.1778, 0.6471], ["O", 0.2231, 0.2864, 0.7465], ["O", 0.438, 0.8129, 0.7961], ["O", 0.6011, 0.3464, 0.7526], ["O", 0.0035, 0.9527, 0.9072], ["O", 0.1753, 0.8693, 0.85], ["O", 0.489, 0.5139, 0.7462], ["Ti", 0.6876, 0.5077, 0.7779], ["O", 0.4891, 0.4941, 0.6468], ["O", 0.4462, 0.1679, 0.8759], ["Ti", 0.4413, 0.3372, 0.8834], ["O", 0.3404, 0.4736, 0.8007], ["O", 0.6747, 0.3609, 0.6479], ["O", 0.0346, 0.9768, 0.7501], ["Ti", 0.9951, 0.8428, 0.6767], ["O", 0.216, 0.6178, 0.8443], ["Ta", 0.6049, 0.8045, 0.7973], ["Ti", 0.8038, 0.579, 0.8735], ["O", 0.6696, 0.9846, 0.6959], ["O", 0.1365, 0.8392, 0.9616], ["O", 0.3912, 0.0355, 0.8127], ["O", 0.1718, 0.5264, 0.7538], ["Ti", 0.675, 0.1774, 0.9404], ["O", 0.5766, 0.0185, 0.9114], ["O", 0.4302, 0.7135, 0.9046], ["Ti", 0.9778, 0.7312, 0.7765], ["O", 0.0792, 0.0909, 0.8529], ["N", 0.8301, 0.6645, 0.9628], ["O", 0.37, 0.6768, 0.6481], ["N", 0.7651, 0.3273, 0.912], ["O", 0.0087, 0.6822, 0.6908], ["Ti", 0.9819, 0.8354, 0.9412], ["O", 0.5304, 0.7028, 0.8382], ["O", 0.9727, 0.9763, 0.6487], ["N", 0.1676, 0.9825, 0.697], ["Ti", 0.3077, 0.4705, 0.7617], ["O", 0.1738, 0.8732, 0.6477], ["Ti", 0.8309, 0.0198, 0.6753], ["O", 0.9821, 0.9772, 0.9644], ["Ti", 0.4287, 0.295, 0.7322], ["O", 0.507, 0.0024, 0.9636], ["O", 0.2542, 0.2578, 0.905], ["O", 0.8919, 0.641, 0.9107], ["Ti", 0.4897, 0.5016, 0.8271], ["O", 0.7081, 0.1664, 0.8548], ["Ti", 0.8505, 0.508, 0.6766], ["Ti", 0.5327, 0.0593, 0.8735], ["O", 0.828, 0.8255, 0.6984], ["O", 0.8624, 0.746, 0.8561], ["Ti", 0.4921, 0.1863, 0.7868], ["O", 0.6422, 0.636, 0.8009], ["O", 0.6676, 0.3288, 0.9648], ["O", 0.6105, 0.4734, 0.8599], ["O", 0.4325, 0.8755, 0.8574], ["Ta", 0.0929, 0.5885, 0.7217], ["Ti", 0.0323, 0.9035, 0.8425], ["Ti", 0.5213, 0.3641, 0.6723], ["O", 0.3759, 0.3811, 0.6954], ["Ti", 0.1886, 0.9587, 0.7374], ["O", 0.4815, 0.9849, 0.6479], ["Ti", 0.5072, 0.8499, 0.678], ["Ti", 0.4886, 0.8248, 0.9394], ["N", 0.1108, 0.7581, 0.7451], ["O", 0.1939, 0.3725, 0.6484], ["O", 0.9694, 0.2335, 0.8896], ["O", 0.7941, 0.6614, 0.7519], ["O", 0.1879, 0.3351, 0.9627], ["O", 0.9747, 0.3423, 0.8144]]}, "structure_after_r2scan": {"lattice_angstrom": [[9.228, 5.328, 0.0], [-9.228, 5.328, 0.0], [0.0, 0.0, 44.796]], "sites_fractional": [["Si", 0.998, 0.4984, 0.6123], ["Si", 0.1703, 0.8398, 0.6118], ["Si", 0.9983, 0.9974, 0.612], ["Si", 0.1715, 0.3388, 0.612], ["Si", 0.3414, 0.6694, 0.6117], ["Si", 0.3403, 0.1689, 0.6115], ["Si", 0.5011, 0.501, 0.6101], ["Si", 0.6692, 0.838, 0.6115], ["Si", 0.5004, 0.9989, 0.6115], ["Si", 0.6709, 0.3384, 0.6115], ["Si", 0.8389, 0.6677, 0.6119], ["Si", 0.8378, 0.1669, 0.612], ["C", 0.1695, 0.6684, 0.6001], ["C", 0.3366, 0.002, 0.597], ["C", 0.1689, 0.1675, 0.5998], ["C", 0.336, 0.5023, 0.5966], ["C", 0.5029, 0.8356, 0.5969], ["C", 0.5037, 0.3357, 0.597], ["C", 0.6705, 0.6695, 0.5989], ["C", 0.8361, 0.0013, 0.5971], ["C", 0.6694, 0.1686, 0.5992], ["C", 0.8356, 0.5017, 0.5969], ["C", 0.0024, 0.8346, 0.5974], ["C", 0.0028, 0.3348, 0.5982], ["Si", 0.167, 0.6669, 0.5564], ["Si", 0.3338, 0.0002, 0.5554], ["Si", 0.1668, 0.1666, 0.5563], ["Si", 0.3335, 0.5004, 0.5552], ["Si", 0.5004, 0.8336, 0.5553], ["Si", 0.5007, 0.3335, 0.5552], ["Si", 0.6676, 0.6673, 0.5559], ["Si", 0.8337, 0.0001, 0.5554], ["Si", 0.667, 0.167, 0.5561], ["Si", 0.8335, 0.5002, 0.5554], ["Si", 0.0002, 0.8335, 0.5555], ["Si", 0.0004, 0.3335, 0.5559], ["C", 0.1667, 0.5, 0.5416], ["C", 0.3333, 0.8333, 0.5416], ["C", 0.1667, 1.0, 0.5416], ["C", 0.3333, 0.3333, 0.5416], ["C", 0.5, 0.6667, 0.5416], ["C", 0.5, 0.1667, 0.5416], ["C", 0.6667, 0.5, 0.5416], ["C", 0.8333, 0.8333, 0.5416], ["C", 0.6667, 1.0, 0.5416], ["C", 0.8333, 0.3333, 0.5416], ["C", 0.0, 0.6667, 0.5416], ["C", 0.0, 0.1667, 0.5416], ["Si", 0.1667, 0.5, 0.4993], ["Si", 0.3333, 0.8333, 0.4993], ["Si", 0.1667, 1.0, 0.4993], ["Si", 0.3333, 0.3333, 0.4993], ["Si", 0.5, 0.6667, 0.4993], ["Si", 0.5, 0.1667, 0.4993], ["Si", 0.6667, 0.5, 0.4993], ["Si", 0.8333, 0.8333, 0.4993], ["Si", 0.6667, 1.0, 0.4993], ["Si", 0.8333, 0.3333, 0.4993], ["Si", 0.0, 0.6667, 0.4993], ["Si", 0.0, 0.1667, 0.4993], ["C", 0.1667, 0.6667, 0.4853], ["C", 0.3333, 0.0, 0.4853], ["C", 0.1667, 0.1667, 0.4853], ["C", 0.3333, 0.5, 0.4853], ["C", 0.5, 0.8333, 0.4853], ["C", 0.5, 0.3333, 0.4853], ["C", 0.6667, 0.6667, 0.4853], ["C", 0.8333, 0.0, 0.4853], ["C", 0.6667, 0.1667, 0.4853], ["C", 0.8333, 0.5, 0.4853], ["C", 0.0, 0.8333, 0.4853], ["C", 0.0, 0.3333, 0.4853], ["Si", 0.1667, 0.6667, 0.4431], ["Si", 0.3333, 0.0, 0.4431], ["Si", 0.1667, 0.1667, 0.4431], ["Si", 0.3333, 0.5, 0.4431], ["Si", 0.5, 0.8333, 0.4431], ["Si", 0.5, 0.3333, 0.4431], ["Si", 0.6667, 0.6667, 0.4431], ["Si", 0.8333, 0.0, 0.4431], ["Si", 0.6667, 0.1667, 0.4431], ["Si", 0.8333, 0.5, 0.4431], ["Si", 0.0, 0.8333, 0.4431], ["Si", 0.0, 0.3333, 0.4431], ["C", 1.0, 0.5, 0.4292], ["C", 0.1667, 0.8333, 0.4292], ["C", 0.0, 0.0, 0.4292], ["C", 0.1667, 0.3333, 0.4292], ["C", 0.3333, 0.6667, 0.4292], ["C", 0.3333, 0.1667, 0.4292], ["C", 0.5, 0.5, 0.4292], ["C", 0.6667, 0.8333, 0.4292], ["C", 0.5, 1.0, 0.4292], ["C", 0.6667, 0.3333, 0.4292], ["C", 0.8333, 0.6667, 0.4292], ["C", 0.8333, 0.1667, 0.4292], ["Si", 1.0, 0.5, 0.3869], ["Si", 0.1667, 0.8333, 0.3869], ["Si", 0.0, 0.0, 0.3869], ["Si", 0.1667, 0.3333, 0.3869], ["Si", 0.3333, 0.6667, 0.3869], ["Si", 0.3333, 0.1667, 0.3869], ["Si", 0.5, 0.5, 0.3869], ["Si", 0.6667, 0.8333, 0.3869], ["Si", 0.5, 1.0, 0.3869], ["Si", 0.6667, 0.3333, 0.3869], ["Si", 0.8333, 0.6667, 0.3869], ["Si", 0.8333, 0.1667, 0.3869], ["C", 0.1667, 0.6667, 0.3728], ["C", 0.3333, 0.0, 0.3728], ["C", 0.1667, 0.1667, 0.3728], ["C", 0.3333, 0.5, 0.3728], ["C", 0.5, 0.8333, 0.3728], ["C", 0.5, 0.3333, 0.3728], ["C", 0.6667, 0.6667, 0.3728], ["C", 0.8333, 0.0, 0.3728], ["C", 0.6667, 0.1667, 0.3728], ["C", 0.8333, 0.5, 0.3728], ["C", 0.0, 0.8333, 0.3728], ["C", 0.0, 0.3333, 0.3728], ["H", 0.1667, 0.6667, 0.349], ["H", 0.3333, 0.0, 0.349], ["H", 0.1667, 0.1667, 0.349], ["H", 0.3333, 0.5, 0.349], ["H", 0.5, 0.8333, 0.349], ["H", 0.5, 0.3333, 0.349], ["H", 0.6667, 0.6667, 0.349], ["H", 0.8333, 0.0, 0.349], ["H", 0.6667, 0.1667, 0.349], ["H", 0.8333, 0.5, 0.349], ["H", 0.0, 0.8333, 0.349], ["H", 0.0, 0.3333, 0.349], ["Si", 0.9949, 0.4977, 0.9992], ["Si", 0.1597, 0.8314, 0.9987], ["Si", 0.9947, 0.9938, 0.0005], ["Si", 0.1675, 0.3312, 0.9988], ["Si", 0.3314, 0.6677, 0.9999], ["Si", 0.3311, 0.1648, 0.0009], ["Si", 0.4962, 0.4986, 0.0008], ["Si", 0.6608, 0.83, 0.9993], ["Si", 0.4971, 0.9962, 0.0006], ["Si", 0.6629, 0.3292, 0.002], ["Si", 0.8293, 0.6632, 0.0006], ["Si", 0.8297, 0.1636, 0.9999], ["C", 0.1627, 0.6653, 0.0126], ["C", 0.3297, 0.9966, 0.0131], ["C", 0.1628, 0.163, 0.0137], ["C", 0.3298, 0.5, 0.0139], ["C", 0.4974, 0.8314, 0.0147], ["C", 0.4977, 0.3318, 0.0147], ["C", 0.6634, 0.6657, 0.0137], ["C", 0.8291, 0.9971, 0.0132], ["C", 0.6637, 0.1633, 0.0147], ["C", 0.8298, 0.4966, 0.0147], ["C", 0.9964, 0.83, 0.0149], ["C", 0.999, 0.3315, 0.0122], ["Si", 0.1657, 0.6664, 0.0556], ["Si", 0.3323, 0.999, 0.0559], ["Si", 0.1658, 0.1659, 0.056], ["Si", 0.3324, 0.5001, 0.056], ["Si", 0.4997, 0.8329, 0.0564], ["Si", 0.4997, 0.3332, 0.0565], ["Si", 0.6661, 0.6668, 0.056], ["Si", 0.8322, 0.9992, 0.0559], ["Si", 0.6662, 0.1658, 0.0565], ["Si", 0.8329, 0.4996, 0.0565], ["Si", 0.9996, 0.8326, 0.0564], ["Si", 0.0002, 0.3331, 0.0555], ["C", 0.1667, 0.5, 0.0701], ["C", 0.3333, 0.8333, 0.0701], ["C", 0.1667, 1.0, 0.0701], ["C", 0.3333, 0.3333, 0.0701], ["C", 0.5, 0.6667, 0.0701], ["C", 0.5, 0.1667, 0.0701], ["C", 0.6667, 0.5, 0.0701], ["C", 0.8333, 0.8333, 0.0701], ["C", 0.6667, 1.0, 0.0701], ["C", 0.8333, 0.3333, 0.0701], ["C", 0.0, 0.6667, 0.0701], ["C", 0.0, 0.1667, 0.0701], ["Si", 0.1667, 0.5, 0.1124], ["Si", 0.3333, 0.8333, 0.1124], ["Si", 0.1667, 1.0, 0.1124], ["Si", 0.3333, 0.3333, 0.1124], ["Si", 0.5, 0.6667, 0.1124], ["Si", 0.5, 0.1667, 0.1124], ["Si", 0.6667, 0.5, 0.1124], ["Si", 0.8333, 0.8333, 0.1124], ["Si", 0.6667, 1.0, 0.1124], ["Si", 0.8333, 0.3333, 0.1124], ["Si", 0.0, 0.6667, 0.1124], ["Si", 0.0, 0.1667, 0.1124], ["C", 0.1667, 0.6667, 0.1265], ["C", 0.3333, 0.0, 0.1265], ["C", 0.1667, 0.1667, 0.1265], ["C", 0.3333, 0.5, 0.1265], ["C", 0.5, 0.8333, 0.1265], ["C", 0.5, 0.3333, 0.1265], ["C", 0.6667, 0.6667, 0.1265], ["C", 0.8333, 0.0, 0.1265], ["C", 0.6667, 0.1667, 0.1265], ["C", 0.8333, 0.5, 0.1265], ["C", 0.0, 0.8333, 0.1265], ["C", 0.0, 0.3333, 0.1265], ["Si", 0.1667, 0.6667, 0.1686], ["Si", 0.3333, 0.0, 0.1686], ["Si", 0.1667, 0.1667, 0.1686], ["Si", 0.3333, 0.5, 0.1686], ["Si", 0.5, 0.8333, 0.1686], ["Si", 0.5, 0.3333, 0.1686], ["Si", 0.6667, 0.6667, 0.1686], ["Si", 0.8333, 0.0, 0.1686], ["Si", 0.6667, 0.1667, 0.1686], ["Si", 0.8333, 0.5, 0.1686], ["Si", 0.0, 0.8333, 0.1686], ["Si", 0.0, 0.3333, 0.1686], ["C", 1.0, 0.5, 0.1826], ["C", 0.1667, 0.8333, 0.1826], ["C", 0.0, 0.0, 0.1826], ["C", 0.1667, 0.3333, 0.1826], ["C", 0.3333, 0.6667, 0.1826], ["C", 0.3333, 0.1667, 0.1826], ["C", 0.5, 0.5, 0.1826], ["C", 0.6667, 0.8333, 0.1826], ["C", 0.5, 1.0, 0.1826], ["C", 0.6667, 0.3333, 0.1826], ["C", 0.8333, 0.6667, 0.1826], ["C", 0.8333, 0.1667, 0.1826], ["Si", 1.0, 0.5, 0.2248], ["Si", 0.1667, 0.8333, 0.2248], ["Si", 0.0, 0.0, 0.2248], ["Si", 0.1667, 0.3333, 0.2248], ["Si", 0.3333, 0.6667, 0.2248], ["Si", 0.3333, 0.1667, 0.2248], ["Si", 0.5, 0.5, 0.2248], ["Si", 0.6667, 0.8333, 0.2248], ["Si", 0.5, 1.0, 0.2248], ["Si", 0.6667, 0.3333, 0.2248], ["Si", 0.8333, 0.6667, 0.2248], ["Si", 0.8333, 0.1667, 0.2248], ["C", 0.1667, 0.6667, 0.2389], ["C", 0.3333, 0.0, 0.2389], ["C", 0.1667, 0.1667, 0.2389], ["C", 0.3333, 0.5, 0.2389], ["C", 0.5, 0.8333, 0.2389], ["C", 0.5, 0.3333, 0.2389], ["C", 0.6667, 0.6667, 0.2389], ["C", 0.8333, 0.0, 0.2389], ["C", 0.6667, 0.1667, 0.2389], ["C", 0.8333, 0.5, 0.2389], ["C", 0.0, 0.8333, 0.2389], ["C", 0.0, 0.3333, 0.2389], ["H", 0.1667, 0.6667, 0.2628], ["H", 0.3333, 0.0, 0.2628], ["H", 0.1667, 0.1667, 0.2628], ["H", 0.3333, 0.5, 0.2628], ["H", 0.5, 0.8333, 0.2628], ["H", 0.5, 0.3333, 0.2628], ["H", 0.6667, 0.6667, 0.2628], ["H", 0.8333, 0.0, 0.2628], ["H", 0.6667, 0.1667, 0.2628], ["H", 0.8333, 0.5, 0.2628], ["H", 0.0, 0.8333, 0.2628], ["H", 0.0, 0.3333, 0.2628], ["O", 0.9745, 0.4949, 0.9625], ["O", 0.5217, 0.6778, 0.6961], ["O", 0.6411, 0.8248, 0.9622], ["O", 0.1518, 0.6786, 0.8016], ["O", 0.2232, 0.5562, 0.6955], ["O", 0.6656, 0.1599, 0.7896], ["O", 0.3446, 0.6911, 0.9633], ["Ti", 0.0815, 0.1121, 0.8899], ["Ta", 0.031, 0.4978, 0.8244], ["O", 0.8599, 0.6675, 0.6484], ["Ti", 0.4016, 0.6386, 0.8658], ["O", 0.4703, 0.1952, 0.6987], ["Ti", 0.665, 0.6752, 0.7183], ["O", 0.5309, 0.3853, 0.9185], ["O", 0.5195, 0.3256, 0.8081], ["N", 0.9312, 0.4721, 0.8612], ["O", 0.91, 0.432, 0.7101], ["O", 0.9053, 0.1637, 0.763], ["O", 0.6563, 0.7716, 0.7538], ["O", 0.976, 0.1261, 0.7012], ["O", 0.7642, 0.9567, 0.8081], ["Ti", 0.3308, 0.4968, 0.6732], ["O", 0.6715, 0.5021, 0.6958], ["Ti", 0.3391, 0.0078, 0.6763], ["O", 0.3393, 0.179, 0.9642], ["O", 0.3868, 0.4446, 0.8628], ["O", 0.8467, 0.1557, 0.6483], ["Ti", 0.3478, 0.328, 0.9439], ["Ti", 0.8206, 0.1476, 0.7982], ["O", 0.0361, 0.8564, 0.8007], ["Ti", 0.0258, 0.1349, 0.7394], ["N", 0.8792, 0.5069, 0.7987], ["O", 0.3762, 0.8792, 0.6967], ["O", 0.8148, 0.1593, 0.963], ["N", 0.3473, 0.1089, 0.7557], ["O", 0.9687, 0.4816, 0.6484], ["O", 0.4835, 0.4875, 0.9647], ["Ti", 0.8262, 0.4946, 0.9422], ["O", 0.6704, 0.8585, 0.6478], ["Ti", 0.3207, 0.8184, 0.8228], ["Ti", 0.8626, 0.2825, 0.8799], ["O", 0.37, 0.175, 0.6477], ["O", 0.2226, 0.2718, 0.747], ["O", 0.4495, 0.7809, 0.7951], ["O", 0.5997, 0.3247, 0.754], ["O", 0.0144, 0.9358, 0.9066], ["O", 0.1897, 0.8383, 0.85], ["O", 0.4832, 0.4913, 0.745], ["Ti", 0.7093, 0.484, 0.7796], ["O", 0.4875, 0.4874, 0.6468], ["O", 0.4557, 0.1452, 0.8771], ["Ti", 0.4584, 0.3199, 0.8841], ["O", 0.3499, 0.4559, 0.8003], ["O", 0.6756, 0.361, 0.6485], ["O", 0.0251, 0.973, 0.7496], ["Ti", 0.0026, 0.8396, 0.6762], ["O", 0.2334, 0.5905, 0.8458], ["Ta", 0.6194, 0.776, 0.7952], ["Ti", 0.8223, 0.5646, 0.8719], ["O", 0.6721, 0.9756, 0.6961], ["O", 0.1408, 0.8347, 0.962], ["O", 0.3885, 0.9998, 0.8099], ["O", 0.1654, 0.5051, 0.7529], ["Ti", 0.6757, 0.164, 0.9412], ["O", 0.5822, 0.9981, 0.9125], ["O", 0.4478, 0.6978, 0.9052], ["Ti", 0.9995, 0.6984, 0.7789], ["O", 0.1053, 0.0713, 0.8522], ["N", 0.8319, 0.6564, 0.9624], ["O", 0.373, 0.6721, 0.6479], ["N", 0.7717, 0.3088, 0.9125], ["O", 0.0115, 0.6769, 0.6913], ["Ti", 0.9852, 0.8278, 0.942], ["O", 0.5466, 0.6797, 0.8378], ["O", 0.9743, 0.9735, 0.6488], ["N", 0.1701, 0.9743, 0.6982], ["Ti", 0.3097, 0.4561, 0.7613], ["O", 0.1743, 0.8702, 0.6481], ["Ti", 0.8331, 0.0175, 0.674], ["O", 0.9814, 0.97, 0.9642], ["Ti", 0.4303, 0.2803, 0.733], ["O", 0.5074, 0.9947, 0.9637], ["O", 0.2657, 0.2427, 0.9048], ["O", 0.8907, 0.6252, 0.9101], ["Ti", 0.4951, 0.4761, 0.8268], ["O", 0.7154, 0.1438, 0.8562], ["Ti", 0.8552, 0.5053, 0.676], ["Ti", 0.5414, 0.0359, 0.8743], ["O", 0.8303, 0.8122, 0.6978], ["O", 0.8834, 0.7308, 0.8532], ["Ti", 0.4918, 0.1638, 0.7868], ["O", 0.6535, 0.6061, 0.8009], ["O", 0.6695, 0.3207, 0.9647], ["O", 0.6278, 0.4538, 0.8606], ["O", 0.4492, 0.8543, 0.8565], ["Ta", 0.0966, 0.5774, 0.721], ["Ti", 0.0581, 0.8847, 0.8409], ["Ti", 0.5179, 0.3564, 0.6727], ["O", 0.3725, 0.3699, 0.695], ["Ti", 0.1768, 0.9471, 0.7394], ["O", 0.4834, 0.9809, 0.648], ["Ti", 0.5106, 0.8444, 0.6773], ["Ti", 0.4947, 0.8128, 0.9395], ["N", 0.1238, 0.7485, 0.7453], ["O", 0.191, 0.3662, 0.6482], ["O", 0.9754, 0.2042, 0.8902], ["O", 0.8182, 0.6302, 0.755], ["O", 0.1913, 0.3291, 0.9625], ["O", 0.9784, 0.3046, 0.8178]]}, "definitions": "The barrier for holes is the channel's valence edge less the insulator's, and that for electrons is the insulator's conduction edge less the channel's. By our own rule, the glass's valence edge passes over one filled level for every 20 anions, which in oxides usually puts it 0.2 to 0.7 eV under the highest, and with nitrogen can put it further. Its conduction edge passes over up to as many empty levels that are spread over fewer than ten atoms.", "run_times": ["r²SCAN and HSE06 on the channel's crystal (8 atoms): 8 s on 16 vCPUs (Intel Xeon).", "melt, quench and vibrations of the glass with PET-MAD, 6 runs (106 atoms): 1,967 to 2,781 s each on 4 vCPUs (AMD EPYC).", "r²SCAN relaxation of the glass in the DFT code, 6 runs (106 atoms): 292 to 1,946 s each on 16 vCPUs (AMD EPYC, Intel Xeon).", "levels of the glass in the DFT code, once with HSE06 and twice with dielectric-dependent PBE0, 6 runs (106 atoms): 282 to 633 s each on 16 vCPUs (AMD EPYC, Intel Xeon).", "melt and quench of the insulator on the channel with PET-MAD, 10 runs (277 atoms): 1,419 to 4,903 s each on 16 vCPUs (AMD EPYC).", "r²SCAN relaxation of the stack in the DFT code, 10 runs (373 atoms): 224 to 1,053 s each on 16 vCPUs (AMD EPYC, Intel Xeon)."]}